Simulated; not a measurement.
{"material": "amorphous SiO₂/largely crystalline HfO₂ with an oxide layer of 75% Be and 25% Sr", "family": "dipole layers between amorphous silica and largely crystalline hafnia", "design": {"dopant": "Be", "codopant": "Sr", "share": 25}, "added_cations_1e14_per_cm2": {"Be": 5.44, "Sr": 1.81}, "method": "Learned potentials made this structure. NEP89 quenched the two films, and PET-MAD relaxed them, and then, with every mass set to 25 u, melted the middle of the stack at 5000 K, held it at 3200 K for 4.5 ps, cooled it to 1400 K in 9 ps and then to 100 K, and relaxed it. r²SCAN at 500 eV (PAW, Γ point, dipole correction) then relaxed it for up to 12 steps, towards 0.12 eV/Å. Atoms tagged 0 stayed where the potentials put them, and those tagged 2 moved as one body. The undoped stacks' and crystalline oxides' values were calculated beforehand in the DFT code, with the same PAW files. A threshold shift is the vacuum step of a blank, which is the same stack with a layer of HfO₂, less this stack's.", "check_against_measurements": "This method missed its check: for six elements, differences between mean shifts were 0.32 V off, where 0.25 was allowed and predicting no change gives 0.44. That supports a large change's direction, and not its size. The other quantities are unchecked. No measured shift was compared for Be. Measured with Sr alone, in other stacks: the most negative of five caps of unknown dose (Kirsch et al., Applied Physics Letters, 2008), whose shifts were 0.25 to 0.6 V in size (Sivasubramani et al., VLSI Symposium 2007).", "limits": "There is no silicon channel, gate metal or fixed charge, and the layer was put at the interface by hand. The potentials have no explicit long-range electrostatics. PET-MAD's energies favour large dipoles more than r²SCAN's do, so it probably exaggerates differences between layers. The slab's free faces can set its gap. The melt's height is fixed by an assumed volume for each oxide, which the added thickness mostly repeats.", "note": "This is one small glass. Its step scatters from glass to glass by 0.6 to 1.2 V, depending on the layer, so only the mean of many is a prediction. A state's shares are as the DFT code divides it among the atoms, and another division would give other shares.", "zero_of_the_shifts": "The blank only adds HfO₂ to HfO₂, which should shift nothing, yet its vacuum step lies 0.26 ± 0.05 V from that of the stack with no layer, for an unknown cause. So the zero of these shifts is unsure by about that much, and those from the blank were mostly more negative than the measured ones.", "threshold_shift_of_all_cells_V": {"mean": -0.321, "standard_error": 0.072, "cells": 128, "mean_from_the_stack_with_no_layer": -0.056}, "r2SCAN": {"vacuum_step_hafnia_less_silica_eV": -1.159, "slab_gap_eV": 4.484, "highest_filled_state_shares": {"O": 0.94, "Si": 0.04, "Hf": 0.0, "Sr": 0.0, "Be": 0.02}, "lowest_empty_state_shares": {"O": 0.39, "Si": 0.0, "Hf": 0.61, "Sr": 0.0, "Be": 0.0}, "threshold_shift_V": 0.612, "largest_force_left_eV_per_angstrom": 0.068, "dopants": {"Be": {"effective_coordination_number": 3.05, "oxygen_bond_angstrom": 1.562, "share_of_its_oxygens_on_Si": 0.41, "share_of_its_oxygens_on_Hf": 0.71}, "Sr": {"effective_coordination_number": 6.0, "oxygen_bond_angstrom": 2.599, "share_of_its_oxygens_on_Si": 0.5, "share_of_its_oxygens_on_Hf": 0.64}}, "Si_O_Si_bridges": 43, "oxygens_on_one_Si": 10, "O_O_bonds": 0}, "structure_from_the_learned_potentials": {"cell_angstrom": [10.5, 10.5, 28.0], "elements": "O O Si Si O O O O O Si O O O Si Si Si O O Si O Si O O Si O Si O Si O O O O O O O Si Si O Si O Si Si Si O O O Si Si O Si O O O O Si O O Si O O O O O O Si O O O O O Si O Hf O O O O Hf Hf Hf O O O O O Hf O Hf O Hf O O O O Hf Hf O O Hf O O O Hf Hf Hf O O O O Hf O O Hf O O Hf Hf O O O O O O O O Hf O Hf O O O O Hf O O O Hf Hf O Hf O O Hf O Sr O O Be Be Be Sr Be O O O Be O O Be O", "tags": "0101110001010011111010110011101101100000001000010100000110111011010100112212122211112121211122221212111212221122211211221221111211121221222112121111111111111111", "positions_angstrom": [[4.548, 9.423, 6.292], [9.814, 3.399, 9.412], [1.286, 8.733, 8.901], [0.696, 2.609, 9.736], [3.48, 1.966, 13.514], [3.353, 0.499, 10.295], [8.358, 1.677, 8.462], [8.595, 7.397, 7.755], [8.01, 4.345, 7.567], [4.449, 6.309, 10.279], [7.079, 8.586, 5.802], [0.919, 1.528, 10.972], [4.397, 6.359, 8.679], [4.321, 5.8, 7.182], [5.704, 7.984, 12.381], [2.445, 0.776, 13.893], [8.915, 8.625, 10.153], [7.569, 3.954, 15.184], [6.171, 4.97, 12.232], [0.946, 1.65, 8.444], [9.335, 7.315, 9.217], [2.76, 8.645, 8.213], [5.888, 1.288, 9.683], [3.83, 3.184, 12.52], [8.089, 6.135, 5.576], [7.242, 4.876, 6.222], [6.143, 6.45, 12.919], [4.315, 1.692, 9.783], [3.453, 7.786, 15.63], [6.336, 0.711, 5.32], [4.91, 7.703, 10.978], [2.962, 5.98, 10.826], [6.229, 2.314, 7.359], [3.242, 10.432, 15.067], [2.513, 4.099, 12.54], [0.662, 1.818, 6.833], [0.393, 9.435, 6.226], [3.767, 2.085, 8.294], [6.037, 2.273, 5.762], [2.039, 2.406, 6.257], [8.977, 3.139, 8.031], [6.831, 1.205, 8.36], [1.937, 0.233, 11.032], [0.237, 0.528, 5.927], [6.647, 10.227, 7.739], [4.456, 2.57, 5.621], [3.451, 2.866, 6.876], [8.658, 8.604, 11.772], [1.895, 8.942, 5.784], [1.833, 4.897, 11.281], [9.952, 2.892, 6.748], [6.951, 3.549, 5.25], [3.434, 4.455, 7.158], [9.718, 8.455, 5.633], [8.378, 7.651, 6.168], [4.233, 2.761, 11.012], [1.72, 3.823, 10.047], [3.227, 8.516, 6.639], [9.358, 9.93, 12.452], [0.472, 5.443, 11.879], [2.213, 10.349, 12.588], [3.613, 6.975, 6.312], [5.077, 4.084, 13.113], [7.613, 4.284, 12.548], [6.135, 9.835, 6.241], [5.585, 5.185, 10.741], [0.512, 7.299, 9.077], [7.057, 8.794, 12.087], [0.296, 9.447, 7.839], [5.799, 5.492, 6.616], [8.019, 3.276, 13.805], [1.312, 9.443, 10.333], [1.463, 0.137, 21.22], [5.297, 8.891, 20.741], [9.178, 7.109, 18.928], [0.094, 0.141, 22.693], [1.226, 3.721, 18.832], [9.3, 1.887, 22.321], [1.462, 7.137, 21.219], [9.3, 8.886, 22.323], [3.788, 10.393, 17.854], [7.615, 1.756, 13.464], [8.858, 5.361, 17.091], [0.788, 6.074, 16.828], [5.343, 7.14, 22.699], [7.725, 7.062, 17.48], [8.154, 0.137, 22.749], [4.898, 5.391, 18.621], [2.574, 1.887, 20.937], [10.337, 5.428, 18.557], [4.012, 2.146, 16.712], [6.59, 1.825, 17.105], [0.095, 7.14, 22.694], [8.154, 3.638, 22.747], [4.047, 8.886, 22.324], [6.711, 7.137, 21.225], [9.024, 8.787, 17.078], [0.047, 5.393, 20.736], [9.273, 0.75, 13.84], [7.822, 1.888, 20.937], [6.342, 0.183, 19.069], [9.231, 3.585, 18.78], [7.797, 3.578, 17.302], [1.462, 3.637, 21.22], [5.169, 8.931, 18.634], [8.154, 7.136, 22.75], [5.343, 0.139, 22.698], [7.823, 5.388, 20.936], [3.936, 3.584, 18.839], [5.164, 1.991, 18.532], [7.825, 8.887, 20.937], [5.343, 3.639, 22.699], [4.046, 5.387, 22.325], [1.226, 7.124, 19.11], [6.467, 3.59, 18.993], [4.047, 1.886, 22.326], [7.833, 0.188, 17.336], [6.398, 7.181, 19.112], [0.048, 8.892, 20.737], [5.296, 5.392, 20.742], [1.184, 0.065, 19.212], [0.094, 3.639, 22.692], [2.902, 3.638, 22.747], [7.909, 7.293, 15.409], [1.332, 3.687, 15.556], [10.423, 1.857, 18.551], [3.934, 7.302, 18.561], [6.712, 0.136, 21.226], [1.555, 1.49, 17.327], [6.295, 5.449, 17.186], [8.372, 10.196, 15.227], [2.902, 0.137, 22.748], [2.373, 7.21, 17.208], [0.047, 1.892, 20.735], [2.576, 8.888, 20.933], [9.197, 0.147, 18.8], [9.299, 5.387, 22.322], [6.711, 3.638, 21.225], [5.296, 1.893, 20.741], [2.479, 3.433, 17.165], [1.434, 9.063, 17.292], [2.901, 7.137, 22.747], [10.403, 8.84, 18.65], [2.574, 5.388, 20.935], [5.185, 6.061, 15.154], [4.808, 8.594, 13.547], [6.469, 8.941, 17.141], [9.685, 6.139, 11.446], [2.032, 10.484, 17.899], [3.84, 8.904, 14.688], [9.83, 5.769, 14.757], [3.655, 0.677, 16.451], [9.236, 7.255, 12.461], [9.095, 1.885, 16.908], [8.97, 6.046, 10.099], [0.574, 2.797, 14.659], [0.919, 1.27, 14.297], [3.486, 5.303, 17.015], [8.437, 8.688, 15.602], [9.676, 3.037, 13.927]]}, "structure_after_r2SCAN": {"cell_angstrom": [10.5, 10.5, 28.0], "elements": "O O Si Si O O O O O Si O O O Si Si Si O O Si O Si O O Si O Si O Si O O O O O O O Si Si O Si O Si Si Si O O O Si Si O Si O O O O Si O O Si O O O O O O Si O O O O O Si O Hf O O O O Hf Hf Hf O O O O O Hf O Hf O Hf O O O O Hf Hf O O Hf O O O Hf Hf Hf O O O O Hf O O Hf O O Hf Hf O O O O O O O O Hf O Hf O O O O Hf O O O Hf Hf O Hf O O Hf O Sr O O Be Be Be Sr Be O O O Be O O Be O", "tags": "0101110001010011111010110011101101100000001000010100000110111011010100112212122211112121211122221212111212221122211211221221111211121221222112121111111111111111", "positions_angstrom": [[4.548, 9.423, 6.292], [9.822, 3.401, 9.407], [1.286, 8.733, 8.901], [0.717, 2.634, 9.723], [3.549, 1.979, 13.41], [3.376, 0.506, 10.284], [8.358, 1.677, 8.462], [8.595, 7.397, 7.755], [8.01, 4.345, 7.567], [4.474, 6.351, 10.264], [7.079, 8.586, 5.802], [0.959, 1.566, 10.964], [4.397, 6.359, 8.679], [4.321, 5.8, 7.182], [5.784, 8.035, 12.305], [2.486, 0.819, 13.802], [8.935, 8.655, 10.092], [7.606, 3.987, 14.99], [6.233, 5.015, 12.131], [0.946, 1.65, 8.444], [9.341, 7.32, 9.201], [2.76, 8.645, 8.213], [5.9, 1.284, 9.685], [3.885, 3.225, 12.451], [8.089, 6.135, 5.576], [7.242, 4.876, 6.222], [6.216, 6.492, 12.816], [4.331, 1.694, 9.766], [3.401, 7.822, 15.424], [6.336, 0.711, 5.32], [4.97, 7.752, 10.915], [2.996, 6.028, 10.84], [6.229, 2.314, 7.359], [3.284, 10.469, 14.959], [2.558, 4.126, 12.502], [0.662, 1.818, 6.833], [0.393, 9.435, 6.226], [3.767, 2.085, 8.294], [6.037, 2.273, 5.762], [2.039, 2.406, 6.257], [8.977, 3.139, 8.031], [6.831, 1.205, 8.36], [1.953, 0.249, 11.001], [0.237, 0.528, 5.927], [6.647, 10.227, 7.739], [4.456, 2.57, 5.621], [3.451, 2.866, 6.876], [8.73, 8.669, 11.712], [1.895, 8.942, 5.784], [1.867, 4.927, 11.252], [9.952, 2.892, 6.748], [6.951, 3.549, 5.25], [3.434, 4.455, 7.158], [9.718, 8.455, 5.633], [8.378, 7.651, 6.168], [4.249, 2.816, 10.936], [1.734, 3.862, 10.013], [3.227, 8.516, 6.639], [9.459, 9.998, 12.346], [0.497, 5.455, 11.852], [2.237, 10.341, 12.545], [3.613, 6.975, 6.312], [5.141, 4.126, 13.02], [7.682, 4.331, 12.372], [6.135, 9.835, 6.241], [5.613, 5.219, 10.662], [0.512, 7.299, 9.077], [7.136, 8.851, 12.036], [0.296, 9.447, 7.839], [5.799, 5.492, 6.616], [8.088, 3.322, 13.622], [1.307, 9.465, 10.316], [1.443, 0.203, 21.008], [5.278, 8.957, 20.529], [9.163, 7.168, 18.722], [0.075, 0.206, 22.481], [1.218, 3.783, 18.632], [9.28, 1.952, 22.108], [1.442, 7.203, 21.007], [9.28, 8.951, 22.111], [3.772, 10.448, 17.688], [7.688, 1.803, 13.272], [8.852, 5.414, 16.89], [0.775, 6.138, 16.636], [5.323, 7.206, 22.487], [7.721, 7.108, 17.263], [8.135, 0.202, 22.537], [4.899, 5.454, 18.417], [2.555, 1.953, 20.725], [10.322, 5.489, 18.355], [4.029, 2.207, 16.531], [6.598, 1.888, 16.906], [0.076, 7.206, 22.482], [8.135, 3.703, 22.535], [4.028, 8.951, 22.112], [6.692, 7.203, 21.013], [9.024, 8.848, 16.881], [0.028, 5.458, 20.524], [9.332, 0.816, 13.728], [7.803, 1.953, 20.725], [6.338, 0.244, 18.858], [9.223, 3.628, 18.567], [7.803, 3.633, 17.09], [1.443, 3.703, 21.008], [5.172, 8.991, 18.428], [8.134, 7.202, 22.538], [5.324, 0.205, 22.486], [7.804, 5.454, 20.724], [3.934, 3.644, 18.657], [5.177, 2.066, 18.336], [7.806, 8.952, 20.725], [5.324, 3.705, 22.487], [4.027, 5.452, 22.113], [1.214, 7.185, 18.904], [6.461, 3.672, 18.779], [4.028, 1.952, 22.114], [7.822, 0.248, 17.132], [6.39, 7.245, 18.895], [0.028, 8.957, 20.525], [5.277, 5.458, 20.53], [1.168, 0.126, 19.0], [0.075, 3.704, 22.48], [2.882, 3.704, 22.535], [7.918, 7.357, 15.207], [1.375, 3.784, 15.371], [10.419, 1.91, 18.336], [3.932, 7.37, 18.348], [6.692, 0.202, 21.014], [1.571, 1.549, 17.131], [6.28, 5.514, 16.963], [8.362, 10.251, 15.04], [2.883, 0.202, 22.536], [2.355, 7.265, 17.024], [0.028, 1.958, 20.523], [2.556, 8.953, 20.721], [9.18, 0.213, 18.595], [9.279, 5.453, 22.11], [6.691, 3.703, 21.013], [5.276, 1.958, 20.529], [2.489, 3.49, 16.996], [1.424, 9.124, 17.09], [2.882, 7.202, 22.535], [10.387, 8.902, 18.442], [2.555, 5.453, 20.723], [5.091, 6.097, 14.968], [4.88, 8.64, 13.464], [6.456, 9.006, 16.922], [9.727, 6.174, 11.404], [2.02, 10.536, 17.695], [3.863, 8.959, 14.552], [9.886, 5.84, 14.581], [3.684, 0.735, 16.308], [9.33, 7.327, 12.394], [9.113, 1.934, 16.676], [8.969, 6.059, 10.089], [0.625, 2.878, 14.486], [0.973, 1.342, 14.186], [3.476, 5.362, 16.836], [8.419, 8.752, 15.416], [9.738, 3.104, 13.752]]}, "run_times": ["melt and quench of 2 cells with the learned potential PET-MAD, 64 runs (160 atoms): 2,404 to 5,234 s each on 4 vCPUs (AMD EPYC, Intel Xeon).", "r²SCAN relaxation, 128 runs (160 atoms): 104 to 851 s each on 16 vCPUs (AMD EPYC, Intel Xeon).", "HSE06 single point, 4 runs (160 atoms): 372 to 573 s each on 16 vCPUs (AMD EPYC, Intel Xeon)."]}